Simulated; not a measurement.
{"molecule": "Ga(allyl)3", "what": "The cross section and rate for the ionisation of tris(allyl)gallium by electrons, with its polarisability, in the gas", "formula": "C9H15Ga", "ligands": {"allyl": "allyl"}, "about": "Each species is calculated as one molecule in vacuum, in its lowest form found. Molecules are chosen to fill series, and some have never been made.", "series": ["The ions of M(allyl)3, in the gas", "The ions of GaX3, in the gas", "The ions of Ga(allyl)ₙ, in the gas", "The ions of Ga(allyl)₃₋ₙMeₙ, in the gas"], "method": {"structure": "The lowest form found of the neutral, a singlet, from starts that the learned potential OrbMol-v2 proposed. It was relaxed in ωB97X-D3(BJ), in PySCF.", "cross_section": "The binary-encounter-Bethe (BEB) model of Kim and Rudd (Phys. Rev. A 50, 3954), a formula with no fitted constant, on the binding and kinetic energies of Hartree–Fock orbitals from PySCF 2.15.1. Those are in def2-TZVP. The level with the largest share (95%) of the orbital that ωB97X-D3(BJ)'s ion lacks is moved to ωB97M-V's vertical ionisation energy, as is any that lies above that, and the others keep Hartree–Fock's energies, which are often too deep. The rates depend strongly on those levels, so they're rougher than the peak. It's the total over all the ions that a collision gives, but leaves out excitation followed by autoionisation. Orbitals of like energies are listed together. Atoms beyond Ne have that basis uncontracted, and SBKJC core potentials, after Huo and Kim (Chem. Phys. Lett. 319, 576). Ionisation from those cores is left out.", "on_G₀W₀'s_levels": "The same sum, on ωB97X-D3(BJ)'s orbitals in that basis, with their binding energies from PySCF's G₀W₀ (density-fitted, by analytic continuation), and with no level moved. Each estimates a band of the photoelectron spectrum, without spin–orbit coupling, though beyond about 20 eV a real band often breaks up into satellites. Levels that DFT puts deeper than 40 eV only keep DFT's energies, and are marked so. A level's make-up is Löwdin's, in the free atoms' orbitals.", "dipole_and_polarisability": "ωB97M-V without its VV10 term, in PySCF, with all electrons in x2c-TZVPPall and diffuse functions. The polarisability is the electronic part alone, from the dipole in small static fields."}, "checks_against_measurements": ["On 13 measured peak cross sections of main-group molecules (etchants, CO2 and halides of Si, Ga, Ge and Sn), BEB on Hartree–Fock's levels is off by a mean of 1.54 Å² (20.6%), and it misses the limits that were set beforehand (20% in values, 50% in their differences, and 85% of those with the right sign). Its mean signed error is -9.8%, and its largest is 3.71 Å². Its differences between related molecules are 38% off, and 10 of the 11 that are clearly not zero have the right sign. On those 13, BEB on G₀W₀'s levels is off by 22.7%, and misses the limits too. On 7 more (alcohols, oxides of nitrogen and C2H2), which are too few to judge, the two are off by 12.5% and 20.6%, or 16.1% and 19.5% with a rough value for SiMe4.", "The rates, and the cross sections away from the peak, aren't checked.", "On 240 measured photoelectron bands up to 20 eV, of 50 small closed-shell molecules with no metal (matched in order), G₀W₀ is off by a mean of 0.24 eV (1.6%) and at most 1.0 eV, which passes the limit of 3% that was set beforehand. On 58 measured first bands of closed shells, many with heavy atoms, G₀W₀ is off by a mean of 0.15 eV (1.3%) and at most 0.5 eV, which passes the limit of 3% that was set beforehand. Radicals' aren't checked.", "On 16 measured polarisabilities (of hydrides, halides, three metallocenes and OsO4), ωB97M-V is off by a mean of 0.31 Å³ (3.6%), which passes the limit of 6% that was set beforehand, as do its trends. It had no case like this one, so this counts as unchecked."], "vertical_ionisation_energy_eV": {"ωB97M-V": 8.28, "PBE0-D3(BJ)": 7.86, "r²SCAN-D4": 7.63, "B2GP-PLYP-D3(BJ)": 8.11}, "Hartree–Fock_orbitals_[binding_eV,kinetic_eV,electrons]": [[8.6, 31.8, 2, "moved to the ionisation energy"], [8.8, 31.0, 2], [9.4, 28.8, 2], [11.7, 31.9, 2], [12.0, 31.0, 2], [13.3, 30.4, 4], [13.7, 30.6, 2], [14.3, 30.6, 6], [15.4, 26.0, 2], [15.8, 31.1, 6], [17.2, 27.2, 4], [17.5, 27.3, 2], [20.4, 32.7, 6], [24.8, 40.3, 6], [28.8, 46.7, 6], [31.3, 343.8, 10], [122.5, 166.8, 6], [178.4, 88.6, 2], [305.4, 435.9, 18]], "BEB_cross_section_Å²": {"10 eV": 0.675, "12 eV": 1.81, "15 eV": 4.18, "20 eV": 9.4, "30 eV": 17.3, "50 eV": 23.8, "70 eV": 25.2, "100 eV": 24.4, "200 eV": 19.4, "500 eV": 11.5, "1000 eV": 7.04}, "its_peak": {"eV": 73, "Å²": 25.2}, "BEB_rate_coefficient_for_Maxwellian_electrons_m³_per_s": {"kT = 2 eV": {"value": 9.5e-16, "with_the_methods'_highest_and_lowest_ionisation_energies": [9.5e-16, 1.2e-15]}, "kT = 3 eV": {"value": 6.3e-15, "with_the_methods'_highest_and_lowest_ionisation_energies": [6.3e-15, 7.1e-15]}, "kT = 5 eV": {"value": 3.6e-14, "with_the_methods'_highest_and_lowest_ionisation_energies": [3.6e-14, 3.9e-14]}, "kT = 10 eV": {"value": 1.8e-13, "with_the_methods'_highest_and_lowest_ionisation_energies": [1.8e-13, 1.8e-13]}}, "on_G₀W₀'s_levels": {"G₀W₀_levels_[binding_eV,kinetic_eV,electrons,make-up]": [[8.5, 34.2, 4, "84% C 2p"], [9.4, 30.9, 2, "90% C 2p"], [11.0, 33.8, 2, "80% C 2p"], [11.3, 32.7, 2, "83% C 2p"], [12.5, 31.2, 4, "58% C 2p, 39% H 1s"], [12.7, 31.9, 2, "63% C 2p, 34% H 1s"], [13.2, 31.8, 6, "65% C 2p, 31% H 1s"], [14.4, 31.8, 6, "71% C 2p, 22% H 1s"], [14.5, 27.1, 2, "67% C 2p"], [15.8, 27.8, 4, "66% C 2p, 26% H 1s"], [16.0, 28.1, 2, "65% C 2p, 27% H 1s"], [18.4, 33.8, 6, "37% C 2p, 32% H 1s"], [21.6, 47.6, 6, "46% C 2s, 23% C 2p"], [24.7, 235.3, 4, "62% Ga 3d, 24% C 2s"], [25.1, 289.2, 4, "79% Ga 3d"], [25.2, 145.4, 2, "44% C 2s, 35% Ga 3d"], [25.2, 190.4, 2, "49% Ga 3d, 35% C 2s"], [25.3, 115.3, 2, "49% C 2s, 25% Ga 3d"], [25.3, 345.1, 2, "97% Ga 3d"], [104.7, 165.6, 6, "100% Ga 3p", "DFT's"], [155.6, 87.9, 2, "99% Ga 3s", "DFT's"], [279.5, 435.5, 18, "99% C 1s", "DFT's"]], "BEB_cross_section_Å²": {"10 eV": 0.657, "12 eV": 1.89, "15 eV": 4.88, "20 eV": 11.0, "30 eV": 19.8, "50 eV": 26.5, "70 eV": 27.7, "100 eV": 26.8, "200 eV": 21.2, "500 eV": 12.6, "1000 eV": 7.74}, "its_peak": {"eV": 71, "Å²": 27.7}, "BEB_rate_coefficient_for_Maxwellian_electrons_m³_per_s": {"kT = 2 eV": 1e-15, "kT = 3 eV": 7.1e-15, "kT = 5 eV": 4.2e-14, "kT = 10 eV": 2e-13}, "agreement": "Its first level, at 8.44 eV, is 2% above ωB97M-V's vertical ionisation energy. Its peak is 10% above that on Hartree–Fock's levels, and its rate at kT = 3 eV is 12% above theirs."}, "in_ωB97M-V": {"dipole_moment_D": 0.77, "mean_polarisability_Å³": 21.6}, "atoms_in_ωB97X-D3(BJ)_Å": "Ga 0.000 0.000 0.000; C -1.744 -0.073 0.938; C -1.392 -1.006 2.057; C -0.799 -0.661 3.210; H -2.018 0.925 1.308; H -2.555 -0.467 0.311; H -1.571 -2.074 1.871; H -0.590 0.388 3.452; H -0.525 -1.411 3.957; C 0.493 -1.373 -1.340; C -0.297 -0.689 -2.418; C 0.023 0.500 -2.961; H 1.574 -1.353 -1.536; H 0.155 -2.399 -1.150; H -1.261 -1.140 -2.690; H -0.630 0.983 -3.694; H 0.971 0.996 -2.720; C 3.112 1.992 -1.215; C 2.606 1.277 -0.204; C 1.266 1.466 0.426; H 2.562 2.836 -1.649; H 4.094 1.766 -1.640; H 3.208 0.447 0.191; H 1.346 1.473 1.527; H 0.809 2.423 0.128", "run_times": ["ωB97X-D3(BJ) relaxations of a neutral species, with its vibrations, and its single points in four functionals and with spin–orbit coupling, and its ions at that structure, its Hartree–Fock orbitals and its dipole in small fields, in PySCF (25 atoms): 792 s on 16 vCPUs (AMD EPYC).", "ωB97X-D3(BJ) single points of a neutral and its cation, with the neutral's Hartree–Fock orbitals and G0W0 levels, in PySCF (25 atoms): 372 s on 16 vCPUs (Intel Xeon)."]}